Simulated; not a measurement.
{"formula": "CaSO4·2H2O", "space_group": "C2/c", "property": "Seebeck coefficient against doping and temperature", "of": {"carriers": "electrons"}, "method": {"name": "Boltzmann equation at a constant relaxation time, on r²SCAN's bands with spin–orbit coupling and without rVV10", "program": "The DFT code and BoltzTraP2 26.3.1", "known_error": "In our only tests with gaps over 1 eV in r²SCAN, on three oxides and TiCoSb, whose gaps reach 2.2 eV, it fell short of all 14 measured coefficients, typically by a third."}, "notes": ["BoltzTraP2 interpolated the bands from 131 k-points that symmetry leaves distinct, and misses further points near the edges by about 1 meV.", "Each mass is that of one parabolic band with as many electrons and the same conductivity or Seebeck coefficient.", "The values without an axis are for grains of all orientations side by side. In so low a symmetry the axes are the conductivity's principal ones, which are found anew at each doping and temperature.", "While one sign of carrier conducts, the coefficient depends on how the relaxation time changes with energy, and not on its length. The second set of values has scattering in proportion to the density of states, which in doped crystals missed measurements by more, nearly always falling short, and sometimes had the wrong sign.", "The highest power factor is sought among the dopings of 10¹⁷ to 10²¹ per cm³ that give the coefficient the carriers' own sign, and leave the Fermi level within 0.5 eV of the gap.", "Doping only moves the Fermi level in the static crystal's bands, which is crude at 10²¹ per cm³. Phonon drag and polarons are left out, and whether the crystal can be so doped or so heated isn't calculated.", "The remaining notes are on the crystal's structure and ground state.", "The gap in r²SCAN+rVV10 is typically 20 to 30% too narrow, by our tests."], "caution": "Some of these results are doubtful; see the notes after them.", "structure": {"cell": {"a": 6.224, "b": 15.019, "c": 5.647, "beta": 115.06}, "sites": [["Ca", "4e", 0, 0.1681, 0.25], ["H", "8f", 0.2366, 0.4133, 0.244], ["H", "8f", 0.2492, 0.0024, 0.5886], ["S", "4e", 0, 0.6731, 0.25], ["O", "8f", 0.0866, 0.2712, 0.5929], ["O", "8f", 0.2036, 0.3827, 0.9205], ["O", "8f", 0.2195, 0.0662, 0.5775]], "relaxed_in": "r²SCAN+rVV10", "starting_structure": "a measured one from the Crystallography Open Database"}, "values": {"net_doping_per_cm3": [1e+18, 1e+19, 1e+20, 1e+21], "seebeck_coefficient_microvolt_per_K": {"300 K": [-415, -224, -74, null], "600 K": [-505, -310, -133, null], "900 K": [-559, -362, -176, null]}, "seebeck_coefficient_with_scattering_by_density_of_states_microvolt_per_K": {"300 K": [-366, -180, -49, null], "600 K": [-457, -262, -95, null], "900 K": [-508, -312, -132, null]}, "seebeck_coefficient_by_axis_microvolt_per_K": {"best conducting": {"300 K": [-416, -224, -75, null], "600 K": [-506, -310, -133, null], "900 K": [-560, -363, -177, null]}, "second": {"300 K": [-415, -223, -74, null], "600 K": [-505, -309, -132, null], "900 K": [-557, -360, -174, null]}, "third": {"300 K": [-415, -224, -74, null], "600 K": [-506, -310, -133, null], "900 K": [-559, -362, -176, null]}}, "conductivity_over_relaxation_time_1e18_per_ohm_m_s": {"300 K": [0.051, 0.51, 4.9, null], "600 K": [0.05, 0.49, 4.8, null], "900 K": [0.048, 0.48, 4.7, null]}, "conductivity_over_relaxation_time_by_axis_1e18_per_ohm_m_s": {"best conducting": {"300 K": [0.052, 0.52, 5.0, null], "600 K": [0.051, 0.51, 5.0, null], "900 K": [0.05, 0.5, 4.9, null]}, "second": {"300 K": [0.051, 0.51, 4.9, null], "600 K": [0.05, 0.5, 4.8, null], "900 K": [0.048, 0.48, 4.7, null]}, "third": {"300 K": [0.049, 0.49, 4.7, null], "600 K": [0.048, 0.48, 4.6, null], "900 K": [0.046, 0.46, 4.5, null]}}, "fermi_level_above_the_conduction_band_bottom_eV": {"300 K": [-0.06, 0.01, 0.14, null], "600 K": [-0.17, -0.05, 0.12, null], "900 K": [-0.31, -0.13, 0.09, null]}, "conductivity_mass_in_electron_masses": {"300 K": [0.55, 0.56, 0.58, null], "600 K": [0.57, 0.57, 0.59, null], "900 K": [0.59, 0.59, 0.6, null]}, "seebeck_mass_in_electron_masses": {"300 K": [0.54, 0.55, 0.55, null], "600 K": [0.55, 0.55, 0.55, null], "900 K": [0.55, 0.55, 0.56, null]}, "highest_power_factor_over_relaxation_time_1e10_W_per_m_K2_s": {"300 K": 3.1, "600 K": 8.5, "900 K": 15}, "doping_at_that_power_factor_per_cm3": {"300 K": 4e+19, "600 K": 1e+20, "900 K": 2e+20}, "seebeck_coefficient_at_that_power_factor_microvolt_per_K": {"300 K": -129, "600 K": -135, "900 K": -138}, "gap_of_these_bands_eV": 6.66}, "ground_state": {"method": "r²SCAN+rVV10", "program": "dft", "energy_above_hull_meV_per_atom": 2, "magnetic_order": "none"}, "notes_on_the_results": {"notes": ["The bands have a gap of 6.66 eV, against a gap of 6.66 eV without spin–orbit coupling.", "Within 0.3 eV of their bottom, the conduction bands have minima at Γ (one valley).", "A null Seebeck coefficient at one doping is where the Fermi level would lie over 0.5 eV beyond the gap, which wasn't calculated.", "The remaining notes are on the crystal's structure and ground state.", "Learned potentials relaxed some other structures of this formula and put them higher, and DFT didn't calculate them, so one may still be lower."]}, "run_times": {"this_property": ["r²SCAN single point (24 atoms, 40 k-points): 8 s on 4 vCPUs (AMD EPYC).", "r²SCAN single point (24 atoms, 192 k-points): 7 s on 16 vCPUs (AMD EPYC).", "r²SCAN single point with band energies, 2 runs (24 atoms, 40 k-points): 7 s (bands at 29 k-points) and 8 s (bands at 97 k-points) on 16 vCPUs (AMD EPYC).", "r²SCAN+SOC single point with band energies, 3 runs (24 atoms, 40 k-points): from 13 s (bands at 26 k-points) to 36 s (bands at 63 k-points) on 16 vCPUs, summing to 74 s.", "BoltzTraP2, band interpolation and Boltzmann transport (24 atoms, 11 bands, 131 irreducible k-points): 7 s on 4 vCPUs (AMD EPYC).", "BoltzTraP2, band interpolation and search for valleys (24 atoms, 11 bands, 131 irreducible k-points): 4 s on 4 vCPUs (AMD EPYC).", "Together these used 27 vCPU-minutes."]}}